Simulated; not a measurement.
{"formula": "Sc4Co2Ru", "space_group": "R-3m", "property": "orbital make-up of the electronic states", "method": {"name": "r²SCAN, with Löwdin's projections of the states", "program": "our DFT code", "known_error": "In our tests on 61 crystals, our DFT code and VASP agreed within 0.05 eV on a centre and 1 point on a share nine times in ten, but another choice of orbitals often changes a share by 10 to 60% of itself, and typically moves a centre by 0.1 eV, or by 0.3 for an early metal's d and 0.7 for a metal's p."}, "notes": ["Our DFT code projects the states on free atoms' orbitals, made orthogonal by Löwdin's method, and our own script averages over energy, so counts and shares are approximate.", "A shell's centre is the mean energy of the middle 80% of its filled states, over all its element's atoms, and its marks are the means around their 10% and 90% points. Its count includes its share of the bonds, so a formally empty shell has one too.", "Energies are from the Fermi level, and states are counted down to −12 eV, or −17 for Sc 3d. A shell may have gaps between its marks, so its centre is a mean and needn't be a level. Weight in a distant band can pull a mark far out, and the centre too.", "Densities of states are of both spins, and are converged to about 5%, except beside narrow peaks and in dips. Those at the Fermi level are averaged over about 0.1 eV, so beside a steep edge they take in its tail.", "The rest of the states lies in shells that aren't named, such as most elements' outer s, or in no orbital, as between the atoms. Most metals' empty p shells aren't projected on, so their neighbours' counts and shares take in part of that weight.", "The d shell of Sc is wide enough to take in part of the neighbours' states, so its weight in the filled states and at the Fermi level can be too high.", "The remaining notes are on the crystal's structure and ground state.", "r²SCAN puts the magnetic metals Cr, Fe and Co too low in energy beside many of their compounds, so one that has been made can seem unstable, most of all where that element is among its competing phases."], "caution": "The crystal's structure or ground state is in some doubt; see the notes after the results.", "structure": {"cell": {"a": 4.462, "c": 21.262}, "sites": [["Sc", "6c", 0, 0, 0.1263], ["Sc", "6c", 0, 0, 0.3782], ["Co", "6c", 0, 0, 0.2532], ["Ru", "3a", 0, 0, 0]], "relaxed_in": "r²SCAN", "starting_structure": "a calculated one from the Alexandria database"}, "values": {"filled_shells": {"Sc 3d": {"electrons_per_atom": 1.9, "centre_eV": -1.53, "lower_mark_eV": -3.1, "upper_mark_eV": -0.3}, "Co 3d": {"electrons_per_atom": 8.0, "centre_eV": -1.3, "lower_mark_eV": -2.3, "upper_mark_eV": -0.6}, "Ru 4d": {"electrons_per_atom": 7.6, "centre_eV": -1.95, "lower_mark_eV": -3.1, "upper_mark_eV": -0.6}}, "states_at_the_fermi_level_per_eV_per_atom": 0.78, "mean_states_per_eV_per_atom_in_ranges_from_the_fermi_level": {"−1.5 to 0 eV": 1.8, "−0.3 to 0 eV": 0.84, "0 to 0.3 eV": 0.69, "0 to 1.5 eV": 0.59}, "shares_at_the_fermi_level_percent": {"Sc 3d": 52, "Co 3d": 20, "Ru 4d": 6, "the rest": 21}, "states_at_the_fermi_level_per_eV_per_atom_of_its_element": {"Sc 3d": 0.71, "Co 3d": 0.56, "Ru 4d": 0.34}}, "ground_state": {"method": "r²SCAN", "program": "our DFT code", "energy_above_hull_meV_per_atom": 169, "magnetic_order": "antiferromagnetic", "kind_of_order_is_decided_in_this_method": false}, "notes_on_the_results": {"notes": ["Within 1.5 eV of the Fermi level the density of states, per eV and atom and averaged over about 0.1 eV, is highest (2.58) at −1.15 eV. It stays above half of that from −1.68 to −0.38 eV, which reaches beyond those 1.5 eV. Within 1.5 eV of the Fermi level it is lowest (0.32) at +1.00 eV.", "The remaining notes are on the crystal's structure and ground state.", "The magnetic order is undecided, since the lowest states are too close to rank with confidence. Only some starts reach its moments, and DFT often gives such a metal moments that the real one lacks, so this one's may not be real."]}, "run_times": {"this_property": ["Our DFT code, r²SCAN single point with density of states (14 atoms, 9×9×9 k-mesh, 17×17×17 k-mesh for the density of states, spin-polarised): 89 s on 16 vCPUs (AMD EPYC)."]}}